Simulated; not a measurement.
{"formula": "SrO2", "space_group": "C2/c", "property": "doping limits", "method": {"name": "r²SCAN supercells of the charged native defects, at one k-point, corrected for their size, and set against HSE06's band edges", "program": "VASP 6.6.1, with our DFT code for the band edges and the permittivity, and pydefect 0.10.1 for the correction", "known_error": "Where two crystals' limits differed by 0.75 eV or more, the one with the lower value had reached the higher measured carrier density in 26 of 26 p-type pairs, mostly against three oxides, and 36 of 47 n-type ones, and in wide gaps the limits can be too hopeful by 0.7 eV or more."}, "notes": ["The limits are from vacancies of Sr and O; the vacancy of a whole O₂ group; interstitial Sr and O; the antisites Sr on O and O on Sr. Net charges are in brackets, with any spin. The elements' usual charges are no guide here, so each is taken with its electrons paired at growing charges of both signs, up to one that is too great for it, and beyond 4 only as far as its ions' full charges lead. One that involves only Sr keeps its usual charge, though. Unpaired electrons are tried where one of those states has a level for them. A listed state needn't be the defect's stable one anywhere in the gap, and at a high charge may include carriers that the host traps beside it. A defect that rebuilds its bonds in a way that wasn't calculated may cost less, which would make a limit too hopeful. No group was calculated as an interstitial. The supercell has 54 atoms, and its images lie 9.8 Å apart. There, at one mean-value k-point, away from Γ, VASP relaxed 60 defect structures with PBEsol, and then, with r²SCAN, each defect's best at each charge that it held. A relaxation stops, often at its first step in the second functional, once it is predicted to gain under 4 meV more in the first or 8 meV in the second, and that gain is counted. One that runs out of steps may have up to 50 meV left. The size correction (after Kumagai and Oba) uses a static permittivity of 8.0 to 10.1 by axis.", "A limit is the Fermi level at which the first of these native defects costs nothing, and says nothing of whether a dopant dissolves or is shallow.", "The remaining notes are on the crystal's structure and ground state.", "The gap in r²SCAN is typically 20 to 30% too narrow, by our tests."], "caution": "Some of these results are doubtful; see the notes after them.", "values": {"host_band_gap_eV": 5.18, "p_type_limit_above_valence_band_eV": 0.09, "n_type_limit_below_conduction_band_eV": null, "growth_for_these_limits": "the one that needs the least gas", "are_only_lower_bounds": true}, "structure": {"cell": {"a": 7.45, "b": 3.738, "c": 7.242, "beta": 119.56}, "sites": [["Sr", "4e", 0, 0.1773, 0.25], ["O", "8f", 0.171, 0.3242, 0.0245]], "relaxed_in": "r²SCAN", "starting_structure": "a calculated one from the Open Quantum Materials Database"}, "ground_state": {"method": "r²SCAN", "program": "our DFT code", "energy_above_hull_meV_per_atom": 0, "magnetic_order": "none"}, "notes_on_the_results": {"notes": ["Aligned by the mean electrostatic potential, HSE06's valence-band top lies 0.87 eV below r²SCAN's, and its conduction-band bottom 0.72 eV above r²SCAN's, whose gap is 3.59 eV with the supercell's settings. The chemical potentials are bounded by the crystal's competing phases, calculated in our DFT code with r²SCAN at 0 K, and by O₂ at 1000 K and 1 bar, with free energies from CODATA and the NIST-JANAF tables. Any lower form of its own formula is ignored.", "p-type limit: 0.09 eV, counted from the valence-band top into the gap. With the Fermi level there, the O₂ vacancy (2+) costs nothing. This is with chemical potentials, counted from the elements at 0 K, of −5.61 eV for Sr and −0.34 eV for O, in equilibrium with solid SrO from the Materials Project. By these energies the crystal can't form from O₂ at 1000 K and 1 bar (−1.10 eV for O), so the growth that needs the least of that gas is taken, whether or not it is the best. For p-type doping it is usually the worst.", "In that growth, with the Fermi level at the valence-band top, the formation energies, in the order in which the donors would pin it, are −0.18 eV for the O₂ vacancy (2+), 2.50 eV for O on Sr (2+, spin 1), 1.58 eV for interstitial O (+, spin 1/2) and 2.40 eV for the O₂ vacancy (+, spin 1/2). For interstitial Sr (2+), interstitial Sr (+), Sr on O (2+) and O on Sr (+) there is only a rough estimate from PBEsol, by which each would pin the Fermi level later. Around the O₂ vacancy (2+), its 4 nearest Sr (at first 2.44 to 2.83 Å away) move by 0.1 to 0.5 Å outwards, counted from where the group's middle was.", "n-type limit: not settled, since the whole cell rearranged around the O vacancy (5−), the O₂ vacancy (4−), one form of interstitial O (4−) and O on Sr (3−), which might pin first. The structures that did settle put it at 2.58 eV or more, counted from the conduction-band bottom into the gap. With the Fermi level at that value, the Sr vacancy (2−) costs nothing. This is in the same growth.", "In that growth, with the Fermi level at the conduction-band bottom, the formation energies, in the order in which the acceptors would pin it, are −5.15 eV for the Sr vacancy (2−), −4.56 eV for the O vacancy (2−), −4.37 eV for interstitial O (2−), −8.69 eV for O on Sr (4−), −4.30 eV for O on Sr (2−), −8.54 eV for the O vacancy (4−), −7.16 eV for interstitial O (4−), −5.33 eV for interstitial O (3−, spin 1/2), −1.53 eV for the Sr vacancy (−, spin 1/2), −1.53 eV for the O vacancy (−, spin 1/2), −1.30 eV for interstitial O (−, spin 1/2), −3.48 eV for Sr on O (3−, spin 1/2), −0.72 eV for O on Sr (−, spin 1/2) and −0.11 eV for Sr on O (2−). For the O₂ vacancy (2−) and Sr on O (4−) there is only a rough estimate from PBEsol, by which each would pin the Fermi level later. Around the Sr vacancy (2−), its 8 nearest O (at first 2.54 to 2.58 Å away) move by 0.1 to 0.5 Å outwards.", "HSE06 often falls short in a gap this wide. DD-RSH-CAM, a hybrid whose exact exchange follows the crystal's screening in r²SCAN, puts the band edges 7.6 eV apart, by our DFT code and without spin–orbit coupling. In oxides that is often 0.5 eV or more too wide. With its edges in place of HSE06's, the same defects would give a p-type limit of 1.57 eV. That can't be trusted across so large a difference, but the limits from HSE06 are probably too hopeful.", "The O vacancy (2+), the O vacancy (+), the O₂ vacancy (4+), the O₂ vacancy (3+), interstitial O (2+), interstitial O (4+), interstitial O (3+), Sr on O (4+), O on Sr (4+) and O on Sr (3+) are left out, since each doesn't hold that charge here, and takes electrons from the valence band or from distant atoms. O on Sr (5−) is left out, since it gave no energy, so a limit may in truth lie deeper in the gap. Whether a defect holds a charge was tested only in PBEsol or r²SCAN, so a state that is left out might be held with the Fermi level between r²SCAN's band edge and HSE06's. The p-type limit lies beyond r²SCAN's own band edge, so such a state could pin the Fermi level sooner. A hole or an electron in a wide orbital that is made of a band's own states is taken to move with that band's edge from r²SCAN to HSE06. The formation energies above include that change, which is 0.87 eV for interstitial O (+, spin 1/2).", "A self-trapped hole in the perfect crystal, which isn't counted here, costs nothing with the Fermi level 1.18 eV above the valence-band top, so by this method it pins the Fermi level there first."]}, "run_times": {"this_property": ["Our DFT code, r²SCAN single point (6 atoms, 108 k-points): 5 s on 4 vCPUs (AMD EPYC).", "Our DFT code, HSE06 single point with band energies (6 atoms, 60 k-points, bands at 3 k-points): 16 s on 16 vCPUs (AMD EPYC).", "Our DFT code, r²SCAN single point with band energies (6 atoms, 240 k-points, bands at 4 k-points): 7 s on 4 vCPUs (AMD EPYC).", "Our DFT code, r²SCAN DFPT Γ-point phonons, permittivity and Born charges with their ground state (6 atoms, 108 k-points, further k-points of its own for the field's response): 12 s on 16 vCPUs (AMD EPYC).", "pydefect, finite-size charge corrections, 81 runs: 2 to 4 s each on 4 vCPUs, summing to 3.2 min.", "Our DFT code, r²SCAN DFPT permittivity and Born charges with their ground state (6 atoms, 108 k-points, further k-points of its own for the field's response): 8 s on 16 vCPUs (AMD EPYC).", "Our DFT code, RPA@r²SCAN dielectric matrix at one q-point with its ground state (6 atoms, 9 k-points, 787 empty bands, 150 eV screening cutoff): 7 s on 4 vCPUs (AMD EPYC).", "Our DFT code, DD-RSH-CAM single point (6 atoms, 60 k-points): 16 s on 16 vCPUs (AMD EPYC).", "Our DFT code, DD-RSH-CAM's screened stand-in single point with band energies (6 atoms, 60 k-points, bands at 3 k-points): 20 s on 16 vCPUs (AMD EPYC).", "Its runs, timed or not, include those on the perfect crystal, and any on an element, but not those behind its hull of competing phases."]}}